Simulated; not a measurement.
{"formula": "Nd2Te3", "space_group": "Pnma", "property": "band gap under pressure", "method": {"name": "r²SCAN+rVV10, from cells of slightly less and more volume with the shape and atoms relaxed, at 0 K", "program": "our DFT code", "known_error": "In our tests of r²SCAN on nine mostly stiff crystals without moments, the gap's dE/d ln V was on average 1.0 eV from the measured one and its dE/dP 7 meV per GPa, though a soft crystal's error per GPa can be many times that; none of those tests used our PAW files with 4f in the core."}, "notes": ["With 4f held in the core, the band edges are those of the other electrons, and the real crystal may have a 4f level between them.", "Spin–orbit coupling is left out. With Te it can narrow the gap or close it, and change its slope.", "The remaining notes are on the crystal's structure and ground state.", "Nd is calculated as trivalent, with its 4f electrons held in the core, so their moment and levels are left out. Its PAW file is pslibrary's, regenerated with an added f projector that was set by agreement with VASP.", "Without spin–orbit coupling, a narrow gap in r²SCAN+rVV10 of a compound of Sb, Te, Hg or Tl can be too wide as well as too narrow."], "caution": "The crystal's structure or ground state is in some doubt; see the notes after the results.", "structure": {"cell": {"a": 12.294, "b": 4.411, "c": 11.982}, "sites": [["Nd", "4c", 0.0166, 0.25, 0.1874], ["Nd", "4c", 0.1961, 0.25, 0.4985], ["Te", "4c", 0.1193, 0.25, 0.9428], ["Te", "4c", 0.2748, 0.25, 0.1982], ["Te", "4c", 0.4569, 0.25, 0.8764]], "relaxed_in": "r²SCAN+rVV10", "starting_structure": "a measured one from the Crystallography Open Database"}, "values": {"gap_slope_with_pressure_meV_per_GPa": -54.3, "gap_slope_with_log_volume_eV": 2.96, "least_direct_gap_slope_with_log_volume_eV": 2.96, "hydrostatic_bulk_modulus_GPa": 54.5}, "ground_state": {"method": "r²SCAN+rVV10", "program": "our DFT code", "energy_above_hull_meV_per_atom": 0, "band_gap_eV": 0.14, "magnetic_order_without_4f_moments": "none"}, "notes_on_the_results": {"notes": ["With 1% less and more volume (steps of 0.01 in ln V), and the shape and atoms relaxed, the pressure changes by +0.56 and −0.53 GPa, which is a bulk modulus of 54.5 GPa. Each 1% of volume changes a by 0.25%, b by 0.31% and c by 0.44%.", "The r²SCAN+rVV10 gap changes by −30 meV when squeezed and by +30 meV when stretched, so dE/d ln V is 2.96 eV and dE/dP is −54.3 meV per GPa.", "The gap stays direct, so the least direct gap has nearly the same slope.", "The remaining notes are on the crystal's structure and ground state.", "Learned potentials relaxed some other structures of this formula and put them higher, and DFT didn't calculate them, so one may still be lower.", "A further run in VASP shows that spin–orbit coupling may open, close or invert a gap in the ground state."]}, "run_times": {"this_property": ["Our DFT code, r²SCAN+rVV10 relaxation in a fixed cell, 6 runs (20 atoms, 72 k-points): from 13 s (1 step) to 53 s (4 steps) on 16 vCPUs, summing to 3.2 min.", "Our DFT code, r²SCAN+rVV10 single point with band energies, 3 runs (20 atoms, 40 k-points, bands at 48 k-points): 17 to 24 s each on 16 vCPUs (AMD EPYC), summing to 59 s.", "Together these used 66 vCPU-minutes."]}}